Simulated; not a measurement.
{"formula": "CoAs3", "space_group": "Im-3", "property": "the elastic constants, and the bulk, shear and Young's moduli", "method": {"name": "small strains, starting from the crystal as relaxed in vdW-DF2", "program": "VASP 6.6.1", "run_in": "vdW-DF2", "as_run": ["VASP strained the relaxed crystal, in vdW-DF2."], "in_general": "The cell is strained slightly along each independent direction, its atoms are relaxed, and the elastic constants are read from the stresses, in the ground state's own method and magnetic order. The moduli are Hill's means for a dense polycrystal at 0 K. They say how a perfect crystal gives at first, and nothing of when it yields or breaks. Our DFT code, VASP or ABINIT gives the forces and stresses, and our own scripts fit the constants to them. Outside our DFT code they also relax the atoms, and they correct VASP's stress for its cutoff."}, "notes": ["VASP strained the relaxed crystal, in vdW-DF2."], "values": {"bulk_modulus_in_GPa": 81, "shear_modulus_in_GPa": 66, "Young's_modulus_in_GPa": 155}, "structure": {"cell": {"a": 8.582}, "sites": [["Co", "8c", 0.25, 0.25, 0.25], ["As", "24g", 0, 0.15, 0.3411]], "relaxed_in": "vdW-DF2", "starting_structure": "a measured one from the Crystallography Open Database"}, "notes_on_the_results": {"notes": ["Elastic constants in GPa (atoms relaxed under strains of about 2%): C₁₁ = 179, C₁₂ = 31.9, C₄₄ = 60.7.", "A polycrystal, by Hill's mean: bulk modulus 81.0 GPa, shear modulus 65.6 GPa, Young's modulus 155 GPa, Poisson's ratio 0.18."]}, "run_times": {"this_calculation": ["The learned potential PET-OMat, finite-difference Hessian to precondition DFT's relaxation, 2 runs (16 atoms): 9 to 10 s each on 4 vCPUs (AMD EPYC).", "VASP, vdW-DF2 relaxation in a fixed cell for the elastic constants, 2 runs (16 atoms, 8×8×8 k-mesh): 36 min (3 steps) and 46 min (4 steps) on 32 vCPUs (AMD EPYC).", "Together these used 44 vCPU-hours."]}}